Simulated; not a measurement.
{"material": "amorphous Al₆₁Nb₃₉ oxide", "family": "amorphous high-κ oxides", "design": {"base": "Al", "second": "Nb", "second_percent": 39, "third": null, "third_percent": 0, "fourth": null, "fourth_percent": 0, "nitrogen": 0}, "nominal_atomic_percent": {"Al": 21.11, "Nb": 13.49, "O": 65.4}, "method": "One cell of this glass, which learned potentials quenched from the melt and DFT then relaxed. One cell's values scatter about the glass's. Springs kept the hot anions from pairing. So fast a quench leaves more disorder than a real glass has, and the composition may really crystallise or unmix. VASP then calculated the cells in r²SCAN+rVV10 at one k-point, without spin. A cell counts as relaxed if no force is over 0.15 eV/Å. A learned potential proposes how the ions follow a strain or a field, and directions in which it slides are pinned. That can leave one cell's modulus a fifth too high. The moduli are Voigt's averages, an upper bound. Neighbours are counted within 1.32 times the cation's usual distance to its three nearest anions, and their means are over the cations. The mean bond length averages each kind of bond's median. The formation energy is from the elements' crystals and molecules, whose runs had their own cutoff and k-meshes, with no correction. The electrons' responses are plain r²SCAN's. The spectrum is of independent electrons on a finer mesh, with the empty bands raised by HSE06's shift. Tauc's line is fitted where α is 30,000 to 200,000 per cm, and no gap is given where it ends well below the cells' lowest transitions. The index is at 633 nm, from ε∞ in a finite field, with that spectrum's dispersion.", "check_against_measurements": {"summary": "Against measurements on dense films and bulk glasses of oxides and oxynitrides, this method's mean error, and its root-mean-square error in a change, were: density 1% low and 5% (45 cases); Young's modulus 18% low and 21% (29 cases); index 1% high and 3% (34 cases); dielectric constant κ 3% low and 37% (76 cases); Tauc gap 13% low and 23% (31 cases, and 1 with no value). Over amorphous materials of all sorts, they were 1% high and 2% for 50 bond lengths, and 1% high and 13% for 53 coordination numbers. No formation energy or thermal conductivity was compared.", "properties": {"density": {"bar": "met", "least_change_taken_as_resolved": "12%"}, "Young's modulus": {"bar": "missed, with an error in a change of 21% (23% among films), against a bar of 11% and 64% for predicting no change", "least_change_taken_as_resolved": "26%"}, "refractive index": {"bar": "missed, with an error in a change of 4.1% among films, against a bar of 3.5% and 19% for predicting no change", "least_change_taken_as_resolved": "7%"}, "dielectric constant κ": {"bar": "missed, with an error in a change of 37% (45% among films), against a bar of 15% and 90% for predicting no change", "least_change_taken_as_resolved": "57%"}, "Tauc gap": {"bar": "missed, with an error in a change of 23%, against a bar of 9% and 39% for predicting no change", "least_change_taken_as_resolved": "26%"}, "mean bond length": {"bar": "missed, with an error in a change of 2.7% among films, against a bar of 2% and 22% for predicting no change", "least_change_taken_as_resolved": "4%"}, "mean coordination number": {"bar": "missed, with an error in a change of 13% (15% among films), against a bar of 10% and 69% for predicting no change", "least_change_taken_as_resolved": "17%"}}}, "atoms_in_the_cell": {"Al": 22, "Nb": 14, "O": 68}, "density_g_per_cm3": 3.879, "youngs_modulus_gpa": 129.024, "mean_coordination": 4.972, "mean_bond_length_angstrom": 1.881, "formation_energy_ev_per_atom": -3.065, "bulk_modulus_gpa": 102.662, "shear_modulus_gpa": 49.989, "failures": [], "structure_from_the_learned_potential": {"cubic_cell_side_angstrom": 10.872, "positions_angstrom": {"Al": [[4.373, 7.847, 1.517], [7.218, 6.71, 6.235], [9.444, 5.667, 8.221], [7.277, 1.074, 6.878], [3.138, 9.526, 4.925], [5.748, 5.072, 0.282], [1.385, 0.888, 5.294], [7.757, 3.164, 9.234], [2.605, 3.994, 0.348], [6.73, 0.381, 9.887], [8.618, 3.747, 6.216], [4.207, 1.364, 6.358], [0.51, 8.392, 4.801], [7.866, 8.413, 8.518], [1.193, 2.456, 2.269], [4.56, 0.057, 1.237], [5.95, 8.33, 10.396], [3.557, 1.06, 9.554], [6.086, 9.628, 6.007], [7.337, 4.074, 2.426], [2.876, 8.842, 9.824], [1.07, 7.413, 7.843]], "Nb": [[4.524, 7.352, 7.469], [0.972, 7.163, 0.645], [2.92, 6.315, 3.835], [1.713, 10.431, 2.45], [10.687, 3.888, 10.21], [9.824, 9.921, 6.683], [4.56, 2.908, 3.047], [5.556, 4.361, 5.463], [4.31, 3.866, 8.77], [9.009, 1.025, 1.636], [8.067, 8.877, 3.712], [10.27, 5.157, 3.762], [8.738, 6.775, 0.706], [1.219, 4.225, 6.651]], "O": [[8.627, 4.093, 7.971], [5.691, 0.442, 6.457], [6.255, 3.904, 9.792], [10.278, 6.054, 1.661], [7.413, 4.97, 5.819], [5.52, 3.6, 7.15], [10.22, 7.906, 0.081], [8.513, 5.005, 3.4], [1.415, 7.882, 9.497], [3.154, 2.726, 10.051], [5.025, 1.254, 2.45], [2.837, 4.381, 7.725], [7.923, 10.33, 6.46], [10.86, 0.518, 6.464], [7.831, 7.401, 4.778], [4.032, 4.847, 10.557], [2.976, 0.249, 5.82], [2.752, 10.454, 9.301], [6.737, 9.613, 9.346], [8.268, 2.588, 2.185], [10.729, 6.894, 4.191], [8.067, 7.968, 2.015], [7.284, 1.529, 8.62], [1.941, 6.205, 2.328], [8.443, 6.898, 7.559], [9.375, 9.363, 8.396], [1.363, 5.371, 10.784], [9.695, 9.222, 4.813], [8.615, 10.65, 2.883], [5.099, 0.751, 10.503], [0.412, 3.468, 8.584], [5.382, 6.279, 5.901], [2.791, 0.265, 1.057], [0.988, 3.013, 0.548], [4.441, 8.905, 5.986], [0.285, 3.709, 3.059], [2.733, 7.202, 7.305], [4.366, 7.252, 3.127], [0.847, 8.849, 2.014], [0.221, 5.896, 7.638], [6.49, 9.601, 4.26], [9.11, 2.878, 10.386], [4.495, 8.288, 9.217], [0.088, 0.953, 1.77], [4.043, 1.882, 8.037], [4.123, 4.799, 4.114], [4.935, 5.802, 8.37], [9.613, 5.532, 9.966], [4.395, 2.548, 5.018], [5.239, 9.311, 0.949], [2.853, 8.055, 0.598], [2.937, 3.306, 2.024], [1.793, 5.238, 5.228], [5.458, 6.86, 0.516], [6.369, 3.535, 3.911], [0.388, 8.508, 6.631], [7.548, 5.233, 0.97], [5.597, 3.966, 1.728], [2.29, 7.888, 4.749], [1.224, 10.037, 4.472], [7.598, 7.481, 10.068], [10.166, 4.341, 5.633], [1.754, 1.369, 3.561], [8.078, 2.194, 5.924], [7.948, 0.441, 0.252], [3.418, 9.865, 3.16], [1.487, 2.562, 6.01], [6.521, 8.226, 7.154]]}}, "structure_relaxed_by_dft": {"cubic_cell_side_angstrom": 10.848, "positions_angstrom": {"Al": [[4.368, 7.79, 1.519], [7.208, 6.696, 6.221], [9.42, 5.654, 8.204], [7.259, 1.054, 6.9], [3.212, 9.524, 4.791], [5.735, 5.045, 0.289], [1.411, 0.902, 5.247], [7.737, 3.128, 9.237], [2.589, 3.995, 0.341], [6.642, 0.37, 9.916], [8.593, 3.728, 6.225], [4.199, 1.341, 6.378], [0.528, 8.411, 4.752], [7.856, 8.409, 8.511], [1.206, 2.505, 2.272], [4.451, 10.799, 1.423], [5.942, 8.297, 10.386], [3.527, 1.028, 9.618], [6.099, 9.603, 5.984], [7.304, 4.09, 2.453], [2.883, 8.804, 9.791], [1.089, 7.401, 7.792]], "Nb": [[4.53, 7.331, 7.439], [0.975, 7.136, 0.617], [2.899, 6.295, 3.832], [1.595, 10.465, 2.367], [10.651, 3.858, 10.167], [9.834, 9.906, 6.686], [4.521, 2.917, 3.074], [5.541, 4.332, 5.492], [4.312, 3.823, 8.768], [8.968, 1.067, 1.607], [8.07, 8.891, 3.702], [10.255, 5.174, 3.778], [8.717, 6.743, 0.716], [1.225, 4.222, 6.648]], "O": [[8.599, 4.073, 7.982], [5.681, 0.425, 6.467], [6.234, 3.868, 9.797], [10.269, 6.033, 1.646], [7.403, 4.956, 5.825], [5.558, 3.553, 7.172], [10.198, 7.849, 0.01], [8.497, 5.017, 3.406], [1.425, 7.851, 9.454], [3.114, 2.716, 10.033], [4.985, 1.272, 2.484], [2.847, 4.356, 7.677], [7.912, 10.288, 6.461], [0.036, 0.516, 6.42], [7.82, 7.424, 4.779], [4.023, 4.828, 10.524], [2.996, 0.235, 5.75], [2.732, 10.408, 9.262], [6.719, 9.59, 9.342], [8.213, 2.599, 2.194], [10.689, 6.936, 4.141], [8.072, 7.959, 2.01], [7.239, 1.503, 8.641], [1.94, 6.176, 2.306], [8.436, 6.898, 7.546], [9.379, 9.347, 8.398], [1.361, 5.349, 10.719], [9.691, 9.245, 4.804], [8.639, 10.663, 2.87], [5.036, 0.709, 10.584], [0.395, 3.456, 8.52], [5.384, 6.268, 5.875], [2.72, 0.286, 1.004], [0.966, 3.015, 0.552], [4.457, 8.876, 5.91], [0.25, 3.711, 3.058], [2.738, 7.165, 7.25], [4.367, 7.208, 3.13], [0.827, 8.824, 1.952], [0.221, 5.896, 7.629], [6.491, 9.631, 4.227], [9.089, 2.82, 10.395], [4.495, 8.256, 9.192], [0.102, 0.959, 1.763], [4.046, 1.848, 8.069], [4.082, 4.775, 4.163], [4.936, 5.771, 8.333], [9.578, 5.486, 9.949], [4.384, 2.542, 5.053], [5.233, 9.252, 0.969], [2.855, 8.004, 0.582], [2.918, 3.345, 2.023], [1.722, 5.264, 5.189], [5.45, 6.817, 0.512], [6.351, 3.531, 3.937], [0.417, 8.505, 6.584], [7.531, 5.204, 0.975], [5.565, 3.984, 1.764], [2.302, 7.921, 4.678], [1.241, 10.045, 4.355], [7.583, 7.451, 10.046], [10.127, 4.347, 5.644], [1.791, 1.413, 3.532], [8.074, 2.166, 5.941], [7.904, 0.432, 0.268], [3.468, 9.916, 3.014], [1.505, 2.569, 5.977], [6.505, 8.207, 7.152]]}}, "run_times": ["melt and quench on the learned potential PET-MAD-S 1.6 (with VASP's single points, to correct its pressure), 6 runs (98 to 104 atoms): 7,409 to 9,032 s each on 4 vCPUs (AMD EPYC).", "r²SCAN+rVV10 relaxation in VASP, 6 runs (98 to 104 atoms): 248 to 656 s each on 16 vCPUs (AMD EPYC, Intel Xeon).", "r²SCAN response to a field in VASP, 4 runs (98 to 99 atoms): 1,070 to 2,228 s each on 16 vCPUs (AMD EPYC, Intel Xeon).", "r²SCAN+rVV10 force constants in VASP, 4 runs (98 to 99 atoms): 491 to 949 s each on 16 vCPUs (AMD EPYC, Intel Xeon).", "r²SCAN+rVV10 elastic constants in VASP, 6 runs (98 to 104 atoms): 669 to 1,033 s each on 16 vCPUs (AMD EPYC, Intel Xeon).", "HSE06 levels in VASP, 4 runs (98 to 99 atoms): 130 to 187 s each on 16 vCPUs (AMD EPYC, Intel Xeon).", "r²SCAN optical spectrum in VASP, 4 runs (98 to 99 atoms): 419 to 982 s each on 16 vCPUs (AMD EPYC, Intel Xeon)."]}